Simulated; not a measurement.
{"formula": "AgHgSbSe2", "space_group": "P2_1/m", "property": "lattice thermal conductivity", "of": {"temperature_K": 300}, "method": {"name": "harmonic phonons by finite displacements in r²SCAN+rVV10", "program": "Our DFT code for the forces and phonopy 4.13 for the interpolation, with our own scripts for the force constants and sums", "known_error": "In our tests of r²SCAN, 11 of 136 crystals with a measured structure had an imaginary mode, and in 7 crystals whose lowest mode was at 20i to 73i cm⁻¹, VASP's lay within 9 cm⁻¹ of it."}, "notes": ["The values leave out spin–orbit coupling.", "The remaining notes are on the crystal's structure and ground state.", "r²SCAN+rVV10 puts Cu's and Ag's filled d levels too high, so such a compound's gap is typically 0.6 to 1.1 eV too narrow, and can close."], "caution": "Some of these results are doubtful; see the notes after them.", "structure": {"cell": {"a": 5.651, "b": 5.695, "c": 8.904, "beta": 97.4}, "sites": [["Ag", "2e", 0.074, 0.25, 0.1286], ["Hg", "2e", 0.5443, 0.25, 0.0712], ["Sb", "2e", 0.2049, 0.25, 0.6331], ["Se", "2e", 0.8761, 0.25, 0.3958], ["Se", "2e", 0.9081, 0.25, 0.8275]], "relaxed_in": "r²SCAN+rVV10", "starting_structure": "a calculated one from the Alexandria database"}, "values": {"conductivity_W_per_m_K": null}, "ground_state": {"method": "r²SCAN+rVV10", "program": "our DFT code", "energy_above_hull_meV_per_atom": 128, "magnetic_order": "none"}, "notes_on_the_results": {"notes": ["No conductivity was calculated, since the Boltzmann equation needs every phonon to be real.", "There are imaginary modes at 7 of the 8 wavevectors that were calculated. The lowest calculated mode is 68i cm⁻¹ at Γ. It has 59% of its kinetic energy on Se and 37% on Sb, and moves the atoms mostly along b. Se moves furthest. So the crystal would distort at 0 K, unless zero-point motion prevents it. Heat can make such a structure stable, which harmonic phonons can't show.", "The remaining notes are on the crystal's structure and ground state.", "Started from a learned potential's guess instead, DFT relaxes the crystal into another form, with space group P2_1/m and 24.63 Å³ per atom, which is 86 meV per atom lower, and which the energy above the hull doesn't count."]}, "run_times": {"this_property": ["Our DFT code, r²SCAN+rVV10 single point, 83 runs: from 19 s (10 atoms, 192 k-points) to 99 s (20 atoms, 96 k-points) on 16 vCPUs, summing to 79 min.", "Our DFT code, r²SCAN DFPT permittivity and Born charges with their ground state (10 atoms, 140 k-points, further k-points of its own for the field's response): 13 min on 4 vCPUs (Intel Xeon Platinum 8124M).", "phonopy, phonon spectrum and thermal properties from given force constants (10 atoms): 2 s on 4 vCPUs (Intel Xeon).", "phonopy, phonon density of states from given force constants (10 atoms): 2 s on 4 vCPUs (Intel Xeon).", "Together these used 22 vCPU-hours."]}}